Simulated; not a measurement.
{"formula": "FeNb4Te4", "space_group": "Pbam", "property": "magnetic ground state among collinear orders", "method": {"name": "r²SCAN+rVV10", "program": "dft", "known_error": "On metals of V to Ni other than oxides and halides in our tests, it told rightly whether a magnet has a net moment or is an antiferromagnet in 82 of 96, made strong magnets' net moments 14% too large on average, and gave moments to 13 of 22 that have no magnetic order. Its competing phases and elements may have used any of our builds. Put on one zero, their energies agreed within 0.13 meV per atom in nine of ten, but about one magnetic run in fifty ended in another state."}, "notes": ["The moments are spins alone, and a site's is that within a sphere whose radius is about 0.4 of its atom's shortest bond.", "A label such as Nb2 counts that element's sites, in the structure's order.", "The values with spin–orbit coupling rest on a further run, with no atom moved and the spins started along c. All the others leave it out.", "The polarisation is averaged over about 0.1 eV.", "Moments that are too large can reverse the polarisation's sign, as they do in iron.", "In our tests, without rVV10, r²SCAN made most magnetic metals' net moments too large, a few by over half. A weak moment can be several times too large, and even a large one may not be real."], "caution": "Some of these results are doubtful; see the notes after them.", "values": {"magnetic_order": "ferromagnetic", "kind_of_order_is_decided_in_this_method": false, "net_moment_μB_per_formula_unit": 2.01, "magnetisation_T": 0.1, "site_moments_μB": {"Fe": 1.8, "Nb2": 0.04, "Nb4": 0.04}, "spin_polarisation_at_fermi_level_percent": 51, "with_spin_orbit": {"sizes_of_spin_moments_μB": {"Fe": 1.78}, "net_spin_moment_μB_per_formula_unit": 1.97}, "without_it_on_the_same_k_points": {"sizes_of_spin_moments_μB": {"Fe": 1.8}, "net_spin_moment_μB_per_formula_unit": 1.99}, "list_of_orders": [{"order": "parallel spins", "energy_meV_per_magnetic_atom": 0}, {"order": "spins opposed in none of the Fe–Fe pairs at 2.40 Å, none at 4.80 Å and all at 10.61 Å", "energy_meV_per_magnetic_atom": 1.3}, {"order": "spins opposed in none of the Fe–Fe pairs at 2.40 Å, none at 4.80 Å and half at 10.61 Å", "energy_meV_per_magnetic_atom": 4.3}, {"order": "spins opposed in half of the Fe–Fe pairs at 2.40 Å, none at 4.80 Å and half at 10.61 Å", "energy_meV_per_magnetic_atom": 24}, {"order": "spins opposed in all of the Fe–Fe pairs at 2.40 Å, none at 4.80 Å and half at 10.61 Å", "energy_meV_per_magnetic_atom": 40}]}, "structure": {"cell": {"a": 10.615, "b": 18.381, "c": 4.803}, "sites": [["Fe", "4e", 0, 0, 0.25], ["Nb", "4g", 0.1046, 0.1117, 0], ["Nb", "4g", 0.1953, 0.939, 0], ["Nb", "4h", 0.0646, 0.8784, 0.5], ["Nb", "4h", 0.2127, 0.036, 0.5], ["Te", "4g", 0.1054, 0.7932, 0], ["Te", "4g", 0.142, 0.5628, 0], ["Te", "4h", 0.1682, 0.3972, 0.5], ["Te", "4h", 0.1755, 0.1884, 0.5]], "relaxed_in": "r²SCAN+rVV10", "starting_structure": "a calculated one from the Materials Project"}, "ground_state": {"method": "r²SCAN+rVV10", "program": "dft", "energy_above_hull_meV_per_atom": 0}, "notes_on_the_results": {"notes": ["By their coarse meshes of k-points, the list's energies can be several meV off.", "The magnetic order is undecided, since the lowest states are too close to rank with confidence. One of them has opposed spins and no net moment, and the values are for another.", "This is the lowest state found from 19 collinear starts. The list's distances and energies, per Fe, are from rougher runs with fewer k-points, on the structure relaxed from parallel spins. With the two compared states relaxed and with the full k-points, the best other state lies 3.2 meV per Fe higher. The list leaves out further states, from +43 up."]}}